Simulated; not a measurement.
{"formula": "BiCuSCl2", "space_group": "Cmcm", "property": "Seebeck coefficient against doping and temperature", "of": {"carriers": "electrons"}, "method": {"name": "Boltzmann equation at a constant relaxation time, on HSE06's bands with spin–orbit coupling, as our own script fitted them to its levels and r²SCAN's", "program": "The DFT code and BoltzTraP2 26.3.1", "known_error": "In our tests on 16 doped crystals with gaps under 1 eV in r²SCAN, it missed 66 measured coefficients by 20 μV/K in the median, and nine in ten by under 70. Our checks add no k-points between the lines that a note describes, so a value can occasionally be off by several times what they show, above all where many bands cross near an edge, as in a supercell."}, "notes": ["Each mass is that of one parabolic band with as many electrons and the same conductivity or Seebeck coefficient. Those are of the electrons alone, and count the undoped crystal's own among them.", "The values without an axis are for grains of all orientations side by side.", "While one sign of carrier conducts, the coefficient depends on how the relaxation time changes with energy, and not on its length. The second set of values has scattering in proportion to the density of states, which in doped crystals missed measurements by more, nearly always falling short, and sometimes had the wrong sign.", "The highest power factor is sought among the dopings of 10¹⁷ to 10²¹ per cm³ that give the coefficient the carriers' own sign, and leave the Fermi level within 0.5 eV of the gap.", "Doping only moves the Fermi level in the static crystal's bands, which is crude at 10²¹ per cm³. Phonon drag and polarons are left out, and whether the crystal can be so doped or so heated isn't calculated.", "The remaining notes are on the crystal's structure and ground state.", "r²SCAN binds monovalent Cu in halides too weakly against divalent Cu and the metal, by 0.3 to 0.5 eV for each Cu atom in our tests against measurement. So it makes the real CuCl, CuBr and CuI unstable, and halides with less Cu too stable.", "The ground state's two gaps alone don't show whether spin–orbit coupling has inverted the bands.", "r²SCAN puts Cu's and Ag's filled d levels too high, so such a compound's gap is typically 1 to 2 eV too narrow, and can close.", "With spin–orbit coupling a gap in r²SCAN is usually too narrow, unless the bands are inverted, so it needn't be nearer the real one than the gap without."], "caution": "Some of these results are doubtful; see the notes after them.", "values": {"net_doping_per_cm3": [1e+18, 1e+19, 1e+20, 1e+21], "seebeck_coefficient_microvolt_per_K": {"300 K": [-522, -326, -144, -32], "600 K": [-610, -413, -221, -64], "900 K": [-645, -461, -266, -91]}, "seebeck_coefficient_with_scattering_by_density_of_states_microvolt_per_K": {"300 K": [-481, -284, -100, -23], "600 K": [-562, -364, -174, -42], "900 K": [-608, -415, -222, -62]}, "seebeck_coefficient_by_axis_microvolt_per_K": {"a": {"300 K": [-524, -327, -146, -36], "600 K": [-614, -417, -225, -69], "900 K": [-660, -466, -271, -96]}, "b": {"300 K": [-532, -336, -158, -26], "600 K": [-627, -429, -237, -60], "900 K": [-621, -473, -277, -95]}, "c": {"300 K": [-514, -317, -133, -9], "600 K": [-589, -391, -197, -27], "900 K": [-585, -429, -233, -51]}}, "conductivity_over_relaxation_time_1e18_per_ohm_m_s": {"300 K": [0.04, 0.39, 3.7, 25], "600 K": [0.034, 0.34, 3.3, 24], "900 K": [0.031, 0.3, 2.9, 23]}, "conductivity_over_relaxation_time_by_axis_1e18_per_ohm_m_s": {"a": {"300 K": [0.089, 0.88, 8.4, 62], "600 K": [0.078, 0.78, 7.5, 60], "900 K": [0.071, 0.7, 6.8, 57]}, "b": {"300 K": [0.0057, 0.057, 0.56, 5.2], "600 K": [0.0056, 0.056, 0.55, 4.7], "900 K": [0.0055, 0.052, 0.52, 4.4]}, "c": {"300 K": [0.025, 0.24, 2.2, 9.4], "600 K": [0.019, 0.19, 1.7, 8.7], "900 K": [0.015, 0.15, 1.4, 7.7]}}, "undoped_seebeck_coefficient_microvolt_per_K": {"600 K": -449, "900 K": -302}, "undoped_seebeck_coefficient_with_scattering_by_density_of_states_microvolt_per_K": {"600 K": -905, "900 K": -622}, "undoped_seebeck_coefficient_by_axis_microvolt_per_K": {"a": {"600 K": -946, "900 K": -671}, "b": {"600 K": 504, "900 K": 287}, "c": {"600 K": 188, "900 K": 251}}, "undoped_conductivity_over_relaxation_time_1e18_per_ohm_m_s": {"600 K": 5.5e-05, "900 K": 0.0055}, "undoped_conductivity_over_relaxation_time_by_axis_1e18_per_ohm_m_s": {"a": {"600 K": 9.8e-05, "900 K": 0.01}, "b": {"600 K": 2e-05, "900 K": 0.0019}, "c": {"600 K": 4.7e-05, "900 K": 0.0047}}, "undoped_carriers_of_each_sign_per_cm3": {"600 K": 1100000000000000.0, "900 K": 1.3e+17}, "fermi_level_above_the_conduction_band_bottom_eV": {"300 K": [-0.1, -0.03, 0.04, 0.24], "600 K": [-0.25, -0.13, 0.0, 0.23], "900 K": [-0.42, -0.24, -0.05, 0.22]}, "conductivity_mass_in_electron_masses": {"300 K": [0.71, 0.71, 0.76, 1.1], "600 K": [0.83, 0.83, 0.86, 1.2], "900 K": [0.94, 0.94, 0.97, 1.2]}, "seebeck_mass_in_electron_masses": {"300 K": [1.3, 1.2, 1.2, 1.1], "600 K": [1.2, 1.2, 1.2, 1.1], "900 K": [1.2, 1.2, 1.2, 1.1]}, "highest_power_factor_over_relaxation_time_1e10_W_per_m_K2_s": {"300 K": 7.7, "600 K": 18, "900 K": 26}, "doping_at_that_power_factor_per_cm3": {"300 K": 1e+20, "600 K": 2e+20, "900 K": 3e+20}, "seebeck_coefficient_at_that_power_factor_microvolt_per_K": {"300 K": -141, "600 K": -159, "900 K": -167}, "gap_of_these_bands_eV": 1.26}, "structure": {"cell": {"a": 4.04, "b": 12.805, "c": 8.482}, "sites": [["Bi", "4c", 0, 0.2971, 0.25], ["Cu", "4a", 0, 0, 0], ["S", "4c", 0, 0.9365, 0.25], ["Cl", "8f", 0, 0.3527, 0.5623]], "relaxed_in": "r²SCAN", "starting_structure": "a measured one from the Crystallography Open Database"}, "ground_state": {"method": "r²SCAN", "program": "dft", "energy_above_hull_meV_per_atom": 31, "magnetic_order": "none"}, "notes_on_the_results": {"notes": ["The bands are r²SCAN's, corrected by a fit to HSE06's own levels at 41 k-points. Near the edges the fit misses a point that is left out of it by about 4 meV, on average.", "The bands have a gap of 1.26 eV, against a gap of 0.45 eV in r²SCAN with spin–orbit coupling.", "Within 0.3 eV of their bottom, the conduction bands have minima at the zone-boundary point k = (0, 1, 0) (one valley). Here k is in the reciprocal axes of the conventional cell. Valleys with a barrier of under 15 meV between them count as one. Where two bands cross, the interpolation can make the crossing look like a valley.", "The sums count the calculated bands' states within 1.2 eV of the band edges, with BoltzTraP2's limit on the Fermi function's argument (fd._FD_XMAX) set to 60. For the second set, our script finds the mean squared velocity at each energy in bins of 0.005 meV, on up to eight randomly shifted k-meshes.", "BoltzTraP2 interpolated the bands from 640 k-points that symmetry leaves distinct, and misses further points near the edges by about 1 meV. The crystal's lattice planes lie up to 8.5 Å apart, so each k-point near a band edge was put on a line of 12 across the zone, at right angles to those planes. As a check, the sums were repeated with lines of half as many, and with a Fourier series that is smoother from one line to the next, each time with other random shifts. That changes the given tables of Seebeck coefficients and conductivities by 3% or less, with a coefficient's size taken as at least 86 μV/K and at most 500.", "The undoped crystal's own electrons and holes change the coefficient by 10 μV/K or more up to 10¹⁸ per cm³ at 900 K, and the second set's often at heavier doping and lower temperature too. Those values hang on the gap, and on giving electrons and holes the same relaxation time.", "The undoped values hang on the gap, and the coefficient above all on the assumption that electrons and holes have the same relaxation time. At 600 K they hold only for a perfect crystal, since a real one's defects can outnumber so few carriers. At 300 K so few carriers cross the gap that they aren't given."]}, "run_times": {"this_property": ["r²SCAN+SOC single point with band energies, 9 runs (10 atoms, 96 k-points): from 15 s (bands at 11 k-points) to 51 s (bands at 123 k-points) on 16 vCPUs, summing to 4.7 min.", "Gaussian-process model of a hybrid's correction to the bands, 3 runs: 1 s each on 4 vCPUs (Intel Xeon), summing to 3 s.", "HSE06+SOC single point with band energies, 2 runs (10 atoms, 24 k-points, light settings): 2.0 min (bands at 12 k-points) and 2.7 min (bands at 18 k-points) on 16 vCPUs (AMD EPYC).", "BoltzTraP2, band interpolation and Boltzmann transport, 3 runs (10 atoms, 6 bands): from 7 s to 9 s (both of those: 640 irreducible k-points) on 4 vCPUs (Intel Xeon), summing to 24 s.", "BoltzTraP2, band interpolation and search for valleys (10 atoms, 6 bands, 276 irreducible k-points): 3 s on 4 vCPUs (Intel Xeon).", "Together these used 2.5 vCPU-hours."]}}